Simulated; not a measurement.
{"formula": "K3PaSi2O8", "space_group": "P-3m1", "property": "refractive index and optical absorption", "method": {"name": "r²SCAN by independent particles, moved to HSE06's gap, without excitons, local fields, phonons or spin–orbit coupling", "program": "dft", "known_error": "In our tests on 54 crystals with direct gaps over 1.2 eV, it missed the refractive index measured below the gap by 3% on average, while Abbe numbers were about a quarter too high, and absorption near the edge was often only half the measured."}, "notes": ["If p, d or f levels of Pa form a band edge, spin–orbit coupling mixes them, which can brighten a weak or forbidden transition, though not one that parity forbids. r²SCAN misplaces the f levels of Pa, so the transitions from or to them are unreliable.", "The onsets share the error of HSE06's gap. In our three tests on gaps that end in an empty f level, HSE06 without spin–orbit coupling lay 0 to 1.1 eV above the measured optical gap.", "The remaining notes are on the crystal's structure and ground state.", "Few compounds of Pa have been made, so a missing competing phase is likelier than usual.", "Where empty 5f levels set the gap, that in r²SCAN can be far narrower than a hybrid functional's, and we haven't tested it against measurement.", "With spin–orbit coupling a gap in r²SCAN is usually too narrow, so it needn't be nearer the real one than the gap without."], "caution": "Some of these results are doubtful; see the notes after them.", "values": {"refractive_index_at_long_wavelengths": 1.67, "electronic_permittivity": 2.79, "refractive_index_at_589_nm": 1.69, "refractive_index_at_589_nm_by_polarisation": {"across c": 1.69, "along c": 1.7}, "birefringence_at_long_wavelengths": 0.008, "birefringence_at_589_nm": 0.009, "abbe_number": 41, "onset_of_direct_absorption_at_1_per_μm_eV": 4.85, "onset_above_band_gap_eV": 0.54, "onset_of_direct_absorption_at_10_per_μm_eV": 4.9, "direct_absorption_at_589_nm_per_μm": 0, "efficiency_of_an_ideal_solar_cell_0.5_μm_thick_by_direct_absorption_percent": 0.0}, "structure": {"cell": {"a": 5.672, "c": 8.123}, "sites": [["K", "1a", 0, 0, 0], ["K", "2d", "1/3", "2/3", 0.2341], ["Pa", "1b", 0, 0, 0.5], ["Si", "2d", "1/3", "2/3", 0.7356], ["O", "2d", "1/3", "2/3", 0.9288], ["O", "6i", 0.1775, 0.8225, 0.6584]], "relaxed_in": "r²SCAN", "starting_structure": "a calculated one from the Alexandria database"}, "ground_state": {"method": "r²SCAN", "program": "dft", "energy_above_hull_meV_per_atom": 39, "magnetic_order": "none"}, "notes_on_the_results": {"notes": ["Every transition is moved up by 1.55 eV, which makes the least direct gap 4.32 eV, as in HSE06. That is also its band gap, to within 0.02 eV.", "The transition across r²SCAN's least direct gap, at Γ, is forbidden or nearly so: its Kane energy 2|p|²/m is under 0.01 eV. No transition at that point up to 3.0 eV higher has a mean Kane energy of 1 eV.", "Direct absorption that is under 1 per μm, but can still matter in a thick piece, begins at the least direct gap of 4.32 eV.", "The polarisations' onsets lie close together: their spread, from where one reaches 1 per μm to where all do, is 0.02 eV.", "Up to 11 eV, the mean ε₂, smoothed by 0.1 eV, has peaks of 0.67 at 5.0 eV, 1.5 at 6.3 eV, 1.6 at 7.5 eV and 1.5 at 8.5 eV.", "Spin–orbit coupling, which is left out, narrows the least direct gap by 0.11 eV, and may move the onsets by as much."]}, "run_times": {"this_property": ["HSE06 single point with band energies (14 atoms, 48 k-points, bands at 4 k-points): 65 s on 16 vCPUs (Intel Xeon).", "r²SCAN single point with independent-particle optics (14 atoms, 100 k-points, 107 bands, k·p interpolation between the k-points): 20 s on 4 vCPUs (AMD EPYC).", "r²SCAN single point with independent-particle optics (14 atoms, 100 k-points, 1 k-point for the optics, 36 empty bands): 8 s on 4 vCPUs (AMD EPYC).", "Together these used 19 vCPU-minutes."]}}